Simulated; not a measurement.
{"formula": "Hg2NBr", "space_group": "P6_3/mmc", "property": "refractive index and optical absorption", "method": {"name": "r²SCAN+rVV10 by independent particles, moved to HSE06's gap, without excitons, local fields, phonons or spin–orbit coupling", "program": "dft", "known_error": "In our tests on 54 crystals with direct gaps over 1.2 eV, it missed the refractive index measured below the gap by 3% on average, while Abbe numbers were about a quarter too high, and absorption near the edge was often only half the measured."}, "notes": ["If p, d or f levels of Hg form a band edge, spin–orbit coupling mixes them, which can brighten a weak or forbidden transition, though not one that parity forbids, and can shrink the spread between polarisations.", "The onsets share the error of HSE06's gap. In our tests on 150 semiconductors to which it gave 1 to 4 eV, HSE06 missed the measured gap by 0.3 eV on average, and was up to about 1 eV too narrow in ionic ones.", "The remaining notes are on the crystal's structure and ground state.", "The gap in r²SCAN+rVV10 is typically 20 to 30% too narrow, by our tests."], "caution": "Some of these results are doubtful; see the notes after them.", "structure": {"cell": {"a": 6.634, "c": 11.256}, "sites": [["Hg", "2c", "1/3", "2/3", 0.25], ["Hg", "6g", 0.5, 0, 0], ["N", "4f", "1/3", "2/3", 0.0692], ["Br", "2a", 0, 0, 0], ["Br", "2d", "1/3", "2/3", 0.75]], "relaxed_in": "r²SCAN+rVV10", "starting_structure": "a measured one from the Crystallography Open Database"}, "values": {"refractive_index_at_long_wavelengths": 2.16, "electronic_permittivity": 4.65, "refractive_index_at_589_nm": 2.26, "refractive_index_at_589_nm_by_polarisation": {"across c": 2.25, "along c": 2.27}, "birefringence_at_long_wavelengths": 0.012, "birefringence_at_589_nm": 0.017, "abbe_number": null, "onset_of_direct_absorption_at_1_per_μm_eV": 3.16, "onset_above_band_gap_eV": 1.01, "onset_of_direct_absorption_at_10_per_μm_eV": 3.81, "direct_absorption_at_589_nm_per_μm": 0, "efficiency_of_an_ideal_solar_cell_0.5_μm_thick_by_direct_absorption_percent": 2.8}, "ground_state": {"method": "r²SCAN+rVV10", "program": "dft", "energy_above_hull_meV_per_atom": 391, "magnetic_order": "none"}, "notes_on_the_results": {"notes": ["Every transition is moved up by 0.84 eV, which makes the least direct gap 2.47 eV, as in HSE06. The band gap in HSE06 is 2.15 eV, and without phonons nothing is absorbed between the two.", "The transition across r²SCAN+rVV10's least direct gap, at Γ, is forbidden or nearly so: its Kane energy 2|p|²/m is under 0.01 eV. The first transition at that point whose mean Kane energy is 1 eV or more lies 0.69 eV higher.", "Direct absorption that is under 1 per μm, but can still matter in a thick piece, begins at the least direct gap of 2.47 eV.", "Some polarisation reaches 1 per μm at 2.92 eV, and at 3.17 eV all of them do, a spread of 0.24 eV. By axis, it is first reached at 3.17 eV across c and 2.92 eV along c.", "Up to 9 eV, the mean ε₂, smoothed by 0.1 eV, has peaks of 4.4 at 4.9 eV, 9.1 at 6.1 eV and 5.3 at 8.0 eV.", "The mean index rises by 0.0879 from 656 to 486 nm, for an Abbe number of 14.3, which doesn't count, since the crystal absorbs at or near those wavelengths.", "Sunlight (AM1.5G) offers 11.5 mA/cm² above the band gap of 2.15 eV, of which a film 500 nm thick on a mirror, with no reflection at its front, absorbs 1.7 by direct transitions. With only the radiative loss of a perfect absorber with that gap, a film's efficiency would be 2.8%. With so indirect a gap a real film also absorbs with a phonon's help, as silicon does, and could be far more efficient.", "Spin–orbit coupling, which is left out, narrows the least direct gap by 0.08 eV, and may move the onsets by as much."]}, "run_times": {"this_property": ["HSE06 single point with band energies (16 atoms, 48 k-points, bands at 3 k-points): 55 s on 16 vCPUs (Intel Xeon).", "r²SCAN+rVV10 single point with independent-particle optics (16 atoms, 75 k-points, 181 bands, k·p interpolation between the k-points): 67 s on 4 vCPUs (Intel Xeon).", "r²SCAN+rVV10 single point with independent-particle optics (16 atoms, 75 k-points, 1 k-point for the optics, 29 empty bands): 65 s on 4 vCPUs (Intel Xeon).", "Together these used 23 vCPU-minutes."]}}